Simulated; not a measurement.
{"formula": "VSe2", "space_group": "Fmm2", "property": "band gap", "method": {"name": "HSE06, without phonons or spin–orbit coupling", "program": "dft", "known_error": "In our tests on 44 magnetic insulators of 3d metals, HSE06 missed the measured gap, mostly an edge of absorption, by 0.7 eV on average, and was usually too wide."}, "notes": ["Whether the gap is direct is judged in the zone of the magnetic cell, which is twice as large as the crystal's primitive cell and folds its bands.", "HSE06 can open a false gap in a magnetic chalcogenide, pnictide or intermetallic compound of V, Cr, Fe, Co or Ni that is really a metal, or make a real gap far too wide: in one of our tests three times the measured one.", "The remaining notes are on the crystal's structure and ground state.", "r²SCAN+rVV10 can choose the wrong magnetic order, or give one to a crystal that really has none."], "values": {"band_gap_eV": 0.7, "gap_type": "indirect", "least_direct_gap_eV": 0.89}, "structure": {"cell": {"a": 3.343, "b": 12.962, "c": 5.76}, "sites": [["V", "4a", 0, 0, 0], ["Se", "8c", 0, 0.122, 0.3338]], "relaxed_in": "r²SCAN+rVV10", "starting_structure": "a calculated one from the Alexandria database"}, "ground_state": {"method": "r²SCAN+rVV10", "program": "dft", "energy_above_hull_meV_per_atom": 10, "band_gap_eV": 0.37, "magnetic_order": "antiferromagnetic"}, "run_times": {"this_property": ["HSE06 single point with band energies, 3 runs (6 atoms, 60 k-points, spin-polarised): from 19 s to 30 s (both of those: bands at 7 k-points) on 16 vCPUs (AMD EPYC), summing to 71 s.", "PBEsol+U single point, 2 runs (6 atoms, 30 k-points, spin-polarised): 5 to 6 s each on 4 vCPUs (AMD EPYC).", "PBEsol+U search for the lowest filling of the orbitals (6 atoms, 30 k-points, spin-polarised, light settings): 24 s on 4 vCPUs (AMD EPYC).", "Together these used 21 vCPU-minutes."]}}